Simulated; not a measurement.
{"formula": "Li4Tb3BiSe8", "space_group": "R-3m", "property": "relaxed structure and formation energy", "method": {"name": "r²SCAN", "program": "Our DFT code, and our DFT code for spin–orbit coupling", "known_error": "On compounds of trivalent lanthanides with 4f in the core in our tests, it missed measured volumes by 1.5% and five formation enthalpies by 0.1 eV per atom on average. Its competing phases and elements may have used any of our builds. Put on one zero, their energies agreed within 0.13 meV per atom in nine of ten, but about one magnetic run in fifty ended in another state."}, "notes": ["A learned potential took the relaxation's first steps, and DFT finished it. No distortion of lower symmetry was looked for, except any that an order of spins or orbitals brings, so the crystal may be unstable against one.", "The values with spin–orbit coupling rest on a further run, with no atom moved. All the others leave it out. In our tests on four compounds of Pb, formation energies lay 0.12 eV per atom below measured enthalpies on average without the coupling, and 0.03 below with it.", "The hull is built from a list of measured and predicted phases of these elements, in the same method. Most of those were relaxed by a learned potential and then loosely by DFT, which in a few left the potential's cell as it was.", "A label such as Li1 counts that element's sites, in the structure's order.", "Our list of phases has no other structure of this formula, so none was compared.", "Tb is calculated as trivalent, with its 4f electrons held in the core, so their moment and levels are left out. Its PAW file is pslibrary's, regenerated with an added f projector that was set by agreement with VASP.", "Without spin–orbit coupling, the gap in r²SCAN of a compound of Pb, Bi or Po can be far wider than the real one, as it is in PbTe and Bi₂Te₃.", "With spin–orbit coupling a gap in r²SCAN is usually too narrow, so it needn't be nearer the real one than the gap without."], "caution": "Some of these results are doubtful; see the notes after them.", "structure": {"cell": {"a": 8.183, "c": 19.551}, "sites": [["Li", "3a", 0, 0, 0], ["Li", "9e", 0.5, 0, 0], ["Tb", "9d", 0.5, 0, 0.5], ["Bi", "3b", 0, 0, 0.5], ["Se", "6c", 0, 0, 0.2502], ["Se", "18h", 0.1644, 0.8356, 0.0816]], "relaxed_in": "r²SCAN", "before_relaxation": {"source": "a calculated one from the Alexandria database", "space_group": "R-3m", "cell": {"a": 8.214, "c": 19.574}, "sites": [["Li", "3a", 0, 0, 0], ["Li", "9e", 0.5, 0, 0], ["Tb", "9d", 0.5, 0, 0.5], ["Bi", "3b", 0, 0, 0.5], ["Se", "6c", 0, 0, 0.2507], ["Se", "18h", 0.1643, 0.8357, 0.0808]]}}, "values": {"formation_energy_eV_per_atom": -1.669, "energy_above_hull_meV_per_atom": 4, "band_gap_eV": 2.24, "density_g_per_cm3": 5.91, "volume_Å3_per_atom": 23.62, "magnetic_order_without_4f_moments": "none", "formation_energy_with_spin_orbit_eV_per_atom": -1.648, "band_gap_with_spin_orbit_eV": 1.89, "dimensions_of_bonding": 3, "is_polar": false, "nearest_neighbours_Å": {"Li–Se": 2.82, "Tb–Se": 2.87, "Bi–Se": 2.92}, "neighbours": {"Li1": "6 Se at 2.82 Å [LiSe₆ octahedron]", "Li2": "6 Se (4 at 2.86 and 2 at 2.87 Å) [LiSe₆ octahedron]", "Tb": "6 Se (2 at 2.87 and 4 at 2.88 Å) [TbSe₆ octahedron]", "Bi": "6 Se at 2.92 Å [BiSe₆ octahedron]", "Se1": "3 Li at 2.87 Å and 3 Tb at 2.87 Å", "Se2": "3 Li (1 at 2.82 and 2 at 2.86 Å), 2 Tb at 2.88 Å and 1 Bi at 2.92 Å"}, "lowest_mixture_of_other_formulas": [{"formula": "LiTbSe2", "space_group": "R-3m", "share_of_atoms": 0.75, "formation_energy_eV_per_atom": -1.957, "structure_is_from": "the Materials Project"}, {"formula": "LiBiSe2", "space_group": "R-3m", "share_of_atoms": 0.25, "formation_energy_eV_per_atom": -0.82, "structure_is_by_analogy": true}], "energy_above_that_mixture_meV_per_atom": 4}, "notes_on_the_results": {"notes": ["Through its 6 Se, Li1 shares edges with 6 Li and 6 Tb, and corners with 6 Bi. Through its 6 Se, Li2 shares edges with 6 Li, 4 Tb and 2 Bi, and corners with 6 Tb. Through its 6 Se, Tb shares edges with 6 Li, 4 Tb and 2 Bi, and corners with 6 Li. Through its 6 Se, Bi shares edges with 6 Li and 6 Tb, and corners with 6 Li.", "The formation energy is relative to bcc Li, hcp Tb (with weak ferromagnetic 5d moments in r²SCAN; another order or stacking of that metal may lie slightly lower), rhombohedral Bi and trigonal Se.", "Formation energies here have false steps from one lanthanide to the next. The energy above the hull mostly cancels these steps. These calculations overstate the lanthanides' contraction. In our r²SCAN tests against measured cells, insulators' volumes were typically 2% too large with Pr or Nd and 1 to 2% too small with Dy to Tm, against 0.5% too large with Y, La or Lu.", "No moments survive from a start with parallel spins.", "Whether the band gap is direct is left open, since the calculated cell is nearly 4 copies of a smaller one, whose bands it folds together.", "The earlier builds can't add it with PAW files that hold 4f electrons in the core. The two runs' gaps are 1.88 eV with the coupling and 2.23 eV without it, and the gap that is given adds that change to the ground state's own."]}, "run_times": {"relaxation_and_ground_state": ["The learned potential PET-OMat, first guess at the structure, which DFT may not use (16 atoms): 8 s on 4 vCPUs (AMD EPYC).", "Our DFT code, r²SCAN single point, 2 runs (16 atoms): 14 s (3×3×3 k-mesh, spin-polarised) and 22 s (5×5×5 k-mesh) on 4 vCPUs (Intel Xeon).", "Our DFT code, r²SCAN relaxation (16 atoms, 3×3×3 k-mesh, 6 steps): 19 s on 4 vCPUs (Intel Xeon).", "Our DFT code, r²SCAN single point with band energies (16 atoms, 3×3×3 k-mesh, bands at 35 k-points): 15 s on 16 vCPUs (Intel Xeon).", "Our DFT code, r²SCAN single point with band energies (16 atoms, 3×3×3 k-mesh, bands at 8 k-points): 14 s on 4 vCPUs (Intel Xeon).", "Our DFT code, r²SCAN single point with band energies (16 atoms, 16 k-points, bands at 7 k-points): 19 s on 4 vCPUs (Intel Xeon).", "Our DFT code, r²SCAN+SOC single point with band energies (16 atoms, 16 k-points, bands at 7 k-points, with a search for the band edges over many further k-points): 42 s on 4 vCPUs (AMD EPYC).", "Together these used 13 vCPU-minutes."]}}